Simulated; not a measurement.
{"formula": "CsZnCrCl6", "space_group": "P312", "property": "relaxed structure and formation energy", "method": {"name": "r²SCAN+U+rVV10 (U = 1 eV on Cr)", "program": "dft", "known_error": "On oxides and halides with a U in our tests, it missed measured formation enthalpies by 0.03 eV per atom and volumes by 2% on average. Its competing phases and elements may have used any of our builds. Put on one zero, their energies agreed within 0.13 meV per atom in nine of ten, but about one magnetic run in fifty ended in another state."}, "notes": ["A learned potential took the relaxation's first steps, and DFT finished it. No distortion of lower symmetry was looked for, except any that an order of spins or orbitals brings, so the crystal may be unstable against one.", "The hull is built from a list of measured and predicted phases of these elements, in the same method. Most of those were relaxed by a learned potential and then loosely by DFT, which in a few left the potential's cell as it was.", "The energies of the metals with a U, and of O₂, F₂ and Cl₂, each have a shift that is fitted to measured formation enthalpies.", "The formation energy is relative to bcc Cs, hcp Zn, Cr's fitted energy and Cl₂'s fitted energy.", "Our list of phases has no other structure of this formula, so none was compared.", "Its gap is called direct or indirect in the zone of the magnetic cell, which is twice as large as the crystal's primitive cell and folds its bands.", "In our tests on five chlorides and bromides, the gap in r²SCAN with a U was up to 1.5 eV too narrow.", "r²SCAN+U+rVV10 can choose the wrong magnetic order, or give one to a crystal that really has none."], "caution": "Some of these results are doubtful; see the notes after them.", "values": {"formation_energy_eV_per_atom": -1.594, "energy_above_hull_meV_per_atom": 46, "band_gap_eV": 3.03, "gap_is_direct": false, "least_direct_gap_eV": 3.06, "density_g_per_cm3": 2.94, "volume_Å3_per_atom": 29.02, "magnetic_order": "antiferromagnetic", "kind_of_order_is_decided_in_this_method": false, "net_moment_μB_per_formula_unit": 0.0, "dimensions_of_bonding": 3, "is_polar": false, "nearest_neighbours_Å": {"Cr–Cl": 2.36, "Zn–Cl": 2.45, "Cs–Cl": 3.41}, "neighbours": {"Cs": "6 Cl at 3.41 Å", "Zn": "6 Cl at 2.45 Å [ZnCl₆ octahedron, angles 82 to 95°]", "Cr": "6 Cl at 2.36 Å [CrCl₆ octahedron, angles 85 to 95°]", "Cl": "1 Cr at 2.36 Å, 1 Zn at 2.45 Å (Cr–Cl–Zn 96°) and 1 Cs at 3.41 Å"}, "shortest_distances_of_other_pairs_Å": {"Zn–Cr": 3.59}, "lowest_mixture_of_other_formulas": [{"formula": "Cs3Cr2Cl9", "space_group": "P6_3/mmc", "share_of_atoms": 0.518, "formation_energy_eV_per_atom": -1.889, "structure_is_from": "the Materials Project"}, {"formula": "ZnCl2", "space_group": "P4_2/nmc", "share_of_atoms": 0.333, "formation_energy_eV_per_atom": -1.349, "structure_is_from": "the Materials Project"}, {"formula": "CrCl3", "space_group": "R-3", "share_of_atoms": 0.148, "formation_energy_eV_per_atom": -1.428, "structure_is_from": "the Materials Project"}], "energy_above_that_mixture_meV_per_atom": 46}, "structure": {"cell": {"a": 6.21, "c": 7.82}, "sites": [["Cs", "1a", 0, 0, 0], ["Zn", "1d", "1/3", "2/3", 0.5], ["Cr", "1f", "2/3", "1/3", 0.5], ["Cl", "6l", 0.3701, 0.0112, 0.326]], "relaxed_in": "r²SCAN+U+rVV10 (U = 1 eV on Cr)", "before_relaxation": {"source": "a calculated one from the Alexandria database", "space_group": "P312", "cell": {"a": 6.353, "c": 7.869}, "sites": [["Cs", "1a", 0, 0, 0], ["Zn", "1d", "1/3", "2/3", 0.5], ["Cr", "1f", "2/3", "1/3", 0.5], ["Cl", "6l", 0.3788, 0.0145, 0.3264]]}}, "notes_on_the_results": {"notes": ["The lowest orders that were compared lie within 1 meV per magnetic atom of each other, so in this method the crystal would order only below about 10 K, if at all, unless other pairs of spins couple more strongly.", "Through its 6 Cl, Zn shares edges with 3 Cr. Through its 6 Cl, Cr shares edges with 3 Zn. That count leaves out Cs.", "The magnetic order is undecided, since the lowest states are too close to rank with confidence.", "The gap depends on the order: in r²SCAN+U+rVV10 and on the same k-points, another state, with a net moment of 3.0 μB per formula unit, has a gap that is 0.07 eV narrower.", "Occupations of the d shells' natural orbitals, out of 1 for each spin, with U = 1 eV on Cr: Cr, majority 0.98 × 3, 0.37 × 2 and minority 0.25 × 2, 0.08 × 2, 0.07."]}, "run_times": {"relaxation_and_ground_state": ["The learned potential PET-OMat, first guess at the structure, which DFT may not use (9 atoms): 8 s on 4 vCPUs (Intel Xeon).", "r²SCAN+U+rVV10 single point, 5 runs (spin-polarised): from 7 s (9 atoms, 48 k-points, light settings) to 35 s (9 atoms, 180 k-points) on 4 vCPUs, summing to 70 s.", "r²SCAN+U+rVV10 single point, 4 runs (spin-polarised): from 6 s (18 atoms, 24 k-points, light settings) to 41 s (18 atoms, 96 k-points) on 16 vCPUs (Intel Xeon), summing to 65 s.", "r²SCAN+U+rVV10 relaxation (9 atoms, 48 k-points, spin-polarised, 5 steps): 11 s on 16 vCPUs (Intel Xeon).", "r²SCAN+U+rVV10 single point (9 atoms, 48 k-points, light settings): 18 s on 4 vCPUs (Intel Xeon).", "r²SCAN+U+rVV10 single point with band energies, 2 runs (18 atoms, 96 k-points, spin-polarised): 25 s (bands at 33 k-points) and 52 s (bands at 67 k-points) on 16 vCPUs.", "Together these used 47 vCPU-minutes."]}}